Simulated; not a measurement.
{"property": "binding of a point defect to a dislocation", "host": "Si", "host_structure": "diamond-cubic", "dislocation": "Frank partial of vacancy type", "burgers_vector": "1/3⟨111⟩, 3.14 Å long", "line": "⟨110⟩", "fault_plane": "{111}", "form": "5/7 ring, with every atom fourfold (rings as seen along the line), which in r²SCAN lies 0.07 eV/Å above the lowest form found", "defect": "Bi in place of Si", "series": ["Substitutes for Si, and its vacancy, at the Frank partial of vacancy type in Si, by defect", "Bi in place of Si at the dislocations of Si, by dislocation", "Substitutional Bi at the Frank partial of vacancy type in diamond-cubic elements, by host"], "definition": "The defect's energy in the perfect crystal less that at its best place found at the core, each over the same cell without it, so that a positive value means attraction. The defect is defined by the atoms added and removed, and may take any shape. The main value has the Fermi level at the middle of each method's own gap, and on each side the charge that HSE06 makes stable there, among those found. The cores' own bands keep their filling.", "cell": "A periodic cell of 616 atoms, 15.4 Å long along the line, has two straight dislocations of opposite sign, joined by a ribbon of intrinsic stacking fault. Each lies 16 Å from the nearest other, and the cell was strained to cancel its mean stress, except along the line. One dislocation takes the defect.", "method": "Plane-wave PAW DFT in our DFT code, at 0 K, with no vibrations or spin–orbit coupling. Every run has a cutoff of 330 eV (the middle of its fade, and below the program's default for many elements) and Gaussian smearing of 0.01 eV. r²SCAN relaxed the structures, at its own lattice. The values in HSE06 and a dielectric-dependent r²SCAN hybrid (8.5% exact exchange, which is 1/ε∞ in r²SCAN) are single points on those. Each supercell's energy follows our DFT code's search for lower electronic states, magnetic ones included. The reference is a perfect supercell of 576 atoms with the same length along the line. Forces are under 0.02 eV/Å, at the k-point (¼, ¼, ¼). Charged cells have Kumagai and Oba's correction, with r²SCAN's static permittivity (a mean of 11.7), and the two cells are aligned by the potential at the atoms farthest from the cores. A charge counts only where our own test finds its carriers bound to the defect, and not spread through the cell or along a core. A carrier that only a hybrid's own relaxation would trap is missed.", "search": "At the core the learned potential PET-MAD made 65 relaxations, from unlike sites and from random leaps. At each charge of the main search another learned potential relaxed 45 starts. DFT relaxed 15 structures: the lowest of those and some sites picked for their strain or bonding, and at other charges its own lowest and some with a bond opened. The perfect crystal was searched likewise, with 3 in DFT.", "known_errors": "This kind of calculation missed its small check against measurements. In Si, r²SCAN binds neutral O 44% and neutral B 90% more strongly than measured, and neutral Au 53% more weakly, though measurements average over sites. A weaker check of sites, mostly against images of nitride alloys, passed with 9 of 10: in eight cases in GaN, AlN and diamond (four from one experiment) r²SCAN puts the solute on the observed side of the core, as its size alone would, and in GaN it picks the dislocation that gathers more Al, but not the one that gathers more Mg. Binding energies in other hosts, and the charge levels, are unchecked. In 15 repeats, a cell with 1.8 times the atoms changed r²SCAN's binding by 0.025 eV (3%) on average, and by up to 0.08 eV (20%) for a charged dopant in GaAs. In 5, a longer line changed it by 0.016 eV (1%) on average. In 29 random cases, two searches from different seeds, one twice as wide and neither with exchanges of atoms, gave main values within 0.05 eV in 25. For a vacancy and an interstitial in SiC they differed by 0.6 and 0.7 eV (19 and 66%). In 6 cases the energy at some charge differed by over 0.1 eV, so the other charges and the levels are less sure. On 67 bindings in 14 semiconductors, r²SCAN in VASP differed by 0.024 eV (2%) on average, and at most by 0.18 eV (43%), for Cu in InP. That leaves out five in which VASP ended in another spin state, and those in which it gave no value. In 58 tests of r²SCAN, PBEsol and RPBE on small cells, these settings gave forces within 0.5% of those at 600 eV with the default cores.", "charge": {"at_the_core": 1, "in_the_perfect_crystal": 1}, "binding_energy_eV": {"r²SCAN": 0.76, "HSE06": 0.73, "dielectric-dependent r²SCAN hybrid": 0.75}, "agreement": "All find attraction. They span 0.03 eV, or 4% of their mean size.", "by_charge": {"+1": {"r²SCAN at the core": "4 Si at 2.67–2.84 Å, 0.0 μB", "r²SCAN in the perfect crystal": "4 Si at 2.62 Å, 0.0 μB", "binding_eV": {"r²SCAN": 0.76, "HSE06": 0.73}}, "0": {"r²SCAN at the core": "4 Si at 2.67–2.88 Å, 1.0 μB", "r²SCAN in the perfect crystal": "leaves electrons in a band"}, "−1": {"r²SCAN at the core": "4 Si at 2.67–2.80 Å, 0.0 μB, but not stable while the clean core is neutral, so the core itself may hold these carriers", "r²SCAN in the perfect crystal": "leaves electrons in a band"}, "−3": {"r²SCAN at the core": "leaves electrons in a band", "r²SCAN in the perfect crystal": "not calculated"}}, "charge_levels": {"about": "Transitions between the charges that count, in eV above the perfect crystal's valence edge, so with no shallow, hydrogen-like ones. HSE06 has only the charges that r²SCAN makes stable in or near its gap, at the core or in the crystal. The core's are given only within the window in which the clean core stays neutral, as judged by the clean array's bands and by opening a bond to trap two carriers.", "r²SCAN": {"crystal's_gap": 0.77, "in_the_perfect_crystal": "none found", "window": [0.15, 0.54], "at_the_core": {"+1/0": 0.48}, "binding_eV_with_the_Fermi_level_at_the_window's_ends": [0.76, 0.82]}, "HSE06": {"crystal's_gap": 1.15, "in_the_perfect_crystal": "none found", "window": [0.17, 0.92], "at_the_core": {"+1/0": 0.81}, "binding_eV_with_the_Fermi_level_at_the_window's_ends": [0.73, 0.84]}}, "by_place": {"about": "r²SCAN's binding at each unlike place that it relaxed, with the charge +1 there and in the perfect crystal.", "columns": ["x from the core's middle (Å)", "y", "the clean site's volume (% over the crystal's)", "nearest atoms", "binding (eV)"], "rows": [[2.6, 2.5, 9.8, "4 Si at 2.67–2.84 Å", 0.76], [2.8, 0.2, 4.9, "5 Si at 2.65–3.29 Å", 0.65], [1.8, -1.0, 5.8, "4 Si at 2.66–2.77 Å", 0.59], [-0.2, -0.1, -3.4, "5 Si at 2.60–3.22 Å", 0.17], [-7.3, 10.8, 0.2, "4 Si at 2.61–2.65 Å", 0.06, "between the dislocations"], [-3.2, 1.0, -10.0, "4 Si at 2.55–2.58 Å", -0.48]]}, "structures_in_r²SCAN": {"about": "Of the main states. Atoms are given in Å from the guest, with z along the line, and at the core y normal to {111}. The crystal's nearest neighbours are 2.36 Å apart. A Löwdin charge depends on its basis, and suits only a comparison of the two places.", "clean_core": {"period_ang": 3.85, "in_7.70_ang_of_line": {"rings_of_3_4_5_or_7_atoms": {"5": 4, "7": 6}, "atoms_without_their_four_usual_neighbours": {}}, "shortest_and_longest_bonds_ang": {"Si–Si": [2.26, 2.56]}, "least_and_greatest_bond_angle_deg": [85, 134]}, "at_the_core": {"ang_from_the_core's_middle": 3.6, "side": "away from the extra half-plane (stretched)", "clean_site's_Voronoi_volume_percent_over_the_crystal's": 9.8, "clean_site's_neighbours": {"Si": 4}, "electron's_potential_energy_at_the_clean_site_over_the_far_atoms'_eV": -0.42, "nearest_atoms": "4 Si at 2.67–2.84 Å", "ang_off_its_site": 0.11, "host_atoms_that_moved_over_0.3_bonds": 0, "Lowdin_charge_e": 0.26, "moment_added_to_the_cell_muB": 0.0, "charge_correction_eV": 0.06, "atoms": ["Bi 0.00 0.00 0.00", "Si -1.06 1.26 -2.10", "Si 2.52 0.91 -0.04", "Si -1.06 1.29 2.16", "Si 0.18 -2.81 -0.36", "Si -3.31 0.86 -1.70", "Si 0.05 0.09 3.87", "Si 0.05 0.09 -3.93", "Si -3.45 -1.44 -1.37", "Si 3.51 0.00 1.90", "Si -2.89 -2.68 0.61", "Si -0.89 -3.56 1.57", "Si 3.51 0.00 -2.02", "Si 2.37 3.31 0.00", "Si -3.33 0.87 2.20", "Si 2.46 -3.30 -0.22", "Si -0.96 3.64 -1.89"]}, "in_the_perfect_crystal": {"nearest_atoms": "4 Si at 2.62 Å", "ang_off_its_site": 0.0, "host_atoms_that_moved_over_0.3_bonds": 0, "Lowdin_charge_e": 0.31, "moment_added_to_the_cell_muB": 0.0, "charge_correction_eV": 0.07, "atoms": ["Bi 0.00 0.00 0.00", "Si 1.24 -0.88 -2.14", "Si 1.24 -0.88 2.14", "Si -2.47 -0.88 0.00", "Si 0.00 2.62 0.00", "Si -0.01 0.01 -3.91", "Si -0.01 0.01 3.91", "Si -3.39 0.01 -1.97", "Si -3.39 0.01 1.97", "Si -2.25 -3.21 0.00", "Si -1.13 3.19 -1.97", "Si -1.13 3.19 1.97", "Si 3.40 0.01 -1.95", "Si 1.13 -3.21 -1.95", "Si 2.27 3.19 0.00", "Si 3.40 0.01 1.95", "Si 1.13 -3.21 1.95"]}}, "run_times": ["r²SCAN relaxation of the host alone in the dipole's cell, with a search for lower electronic states, in our DFT code (616 atoms): 462 s on 32 vCPUs (AMD EPYC).", "a search of a defect's sites and shapes, with the learned potential PET-MAD, 2 runs (576 to 616 atoms): 160 to 237 s each on 16 vCPUs (AMD EPYC).", "r²SCAN relaxation of the defect in the dipole's cell, with a search for lower electronic states, in our DFT code, 15 runs (616 atoms): 28 to 101 s each on one H100.", "relaxations with a learned potential, and not DFT, 7 runs (576 to 616 atoms): 2 to 14 s each on one shared H100.", "HSE06 single point of the defect in the dipole's cell, with a search for lower electronic states, in our DFT code, 3 runs (616 atoms): 52 to 74 s each on one H100.", "HSE06 single point of the host alone in the dipole's cell, with a search for lower electronic states, in our DFT code (616 atoms): 51 s on one H200.", "r²SCAN relaxation of carriers that the clean core traps, in the dipole's cell, with a search for lower electronic states, in our DFT code, 2 runs (616 atoms): 401 to 707 s each on 32 vCPUs (AMD EPYC).", "dielectric-dependent r²SCAN hybrid single point of the defect in the dipole's cell, with a search for lower electronic states, in our DFT code (616 atoms): 69 s on one H100.", "dielectric-dependent r²SCAN hybrid single point of the host alone in the dipole's cell, with a search for lower electronic states, in our DFT code (616 atoms): 67 s on one H200.", "r²SCAN relaxation of the host alone in the perfect supercell, with a search for lower electronic states, in our DFT code (576 atoms): 321 s on 32 vCPUs (AMD EPYC).", "r²SCAN relaxation of the defect in the perfect supercell, with a search for lower electronic states, in our DFT code, 3 runs (576 atoms): 30 to 76 s each on one H100.", "HSE06 single point of the defect in the perfect supercell, with a search for lower electronic states, in our DFT code (576 atoms): 53 s on one H100.", "HSE06 single point of the host alone in the perfect supercell, with a search for lower electronic states, in our DFT code (576 atoms): 47 s on one H100.", "dielectric-dependent r²SCAN hybrid single point of the defect in the perfect supercell, with a search for lower electronic states, in our DFT code (576 atoms): 66 s on one H100.", "dielectric-dependent r²SCAN hybrid single point of the host alone in the perfect supercell, with a search for lower electronic states, in our DFT code (576 atoms): 56 s on one H200."]}